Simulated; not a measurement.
{"formula": "BaGa12O19", "space_group": "P6_3mc", "property": "piezoelectric response", "method": {"name": "r²SCAN, from the Berry phases and stresses of strained cells, the Born charges and the vibrations at Γ, at 0 K", "program": "dft", "known_error": "In our tests of r²SCAN on three crystals like wurtzite, d₃₃ was 2 to 20% from the measured one, and a soft crystal's coefficients, or those whose electrons' and atoms' parts largely cancel, can be much further off."}, "notes": ["The coefficients are the independent ones of one domain, in Voigt's notation, with x along a and y in the plane of a and b. e is for a held strain, and d for a free crystal. Both change sign in the inverted crystal.", "The remaining notes are on the crystal's structure and ground state.", "The gap in r²SCAN is typically 20 to 30% too narrow, by our tests."], "caution": "Some of these results are doubtful; see the notes after them.", "structure": {"cell": {"a": 5.808, "c": 23.004}, "sites": [["Ba", "2b", "1/3", "2/3", -0.0004], ["Ga", "2a", 0, 0, 0.0109], ["Ga", "2a", 0, 0, 0.2511], ["Ga", "2b", "1/3", "2/3", 0.2782], ["Ga", "2b", "1/3", "2/3", 0.4402], ["Ga", "2b", "1/3", "2/3", 0.5616], ["Ga", "2b", "1/3", "2/3", 0.7237], ["Ga", "6c", 0.1675, 0.8325, 0.8594], ["Ga", "6c", 0.169, 0.831, 0.143], ["O", "2a", 0, 0, 0.1011], ["O", "2a", 0, 0, 0.3977], ["O", "2b", "1/3", "2/3", 0.196], ["O", "2b", "1/3", "2/3", 0.8056], ["O", "6c", 0.1549, 0.8451, 0.6984], ["O", "6c", 0.1557, 0.8443, 0.3021], ["O", "6c", 0.182, 0.818, 0.502], ["O", "6c", 0.4972, 0.5028, 0.1029], ["O", "6c", 0.4977, 0.5023, 0.8991]], "relaxed_in": "r²SCAN", "starting_structure": "a calculated one from the Materials Project"}, "values": {"largest_longitudinal_e_C_per_m2": 0.91, "largest_longitudinal_d_pC_per_N": 3.9, "largest_shear_d_pC_per_N": 3.6, "size_of_hydrostatic_d_pC_per_N": 2.6, "largest_longitudinal_g_mV_m_per_N": 28.0, "largest_thickness_coupling_k2_percent": 2.2, "largest_shear_thickness_coupling_k2_percent": 1.0, "largest_clamped_film_e31f_C_per_m2": 0.33, "largest_harvesting_figure_GPa": 0.92, "e_C_per_m2": {"e15": -0.04, "e31": 0.06, "e33": 0.91}, "d_pC_per_N": {"d15": -0.6, "d31": -0.7, "d33": 3.9}, "elastic_constants_GPa": {"C11": 357, "C12": 167, "C13": 102, "C33": 266, "C44": 73.0}}, "ground_state": {"method": "r²SCAN", "program": "dft", "energy_above_hull_meV_per_atom": 0, "magnetic_order": "none"}, "notes_on_the_results": {"notes": ["The longitudinal e is largest in size along c, at +0.91 C/m². Of that, −0.01 comes from the electrons with the atoms held, and +0.92 from the atoms' shifts, to which the vibration at 93 cm⁻¹ (74% Ga and 23% Ba, by kinetic energy) gives +0.69.", "A plate's most nearly longitudinal thickness vibration has a coupling k² of up to 2.2%, with the plate's normal along c. Along it, the static permittivity with the cell held is 15.4, and the stiffness against stretching is 266 GPa. A shear thickness vibration's k² is up to 1.0%, with the normal along any direction 37° from c. Its motion is along (x, y, z) = (0.76, 0.00, −0.65) if the normal lies between x and z, with an e of 0.37 C/m² in size and a stiffness at zero field of 101 GPa. The static permittivity along that normal is 14.3.", "In a film that its substrate holds in the plane, the transverse coefficient e₃₁,f, which is the charge on its faces for a stretch in the plane, is up to 0.33 C/m² in size, with the film's normal along any direction 59° from c. With that normal, e₃₁,f is +0.33 C/m² for a stretch along (x, y, z) = (−0.51, 0.00, 0.86) if the normal lies between x and z, against 0.00 for one across that. Of the +0.33, −0.01 comes from the electrons with the atoms held, and +0.34 from the atoms' shifts, to which the vibration at 93 cm⁻¹ (74% Ga and 23% Ba, by kinetic energy) gives +0.21. The harvesting figure e₃₁,f²/ε is up to 0.92 GPa, with the normal along any direction 60° from c, where the film's relative permittivity is 13.1.", "In size, the largest longitudinal d is 3.9 pC/N, along c. The largest voltage coefficient g of a plate with electrodes on its faces, which is d over the free crystal's permittivity, both along its normal, is 28.0 mV m/N, along c. The largest shear coefficient of any cut is 3.6 pC/N in size, with the field along any direction 34° from c, and the shear in a plane that contains the field. The hydrostatic coefficient, which is the polarisation that an equal pressure on all sides gives, is 2.6 pC/N in size. For a field along the polar axis, in whichever sense gives the larger result, the least of the three principal strain coefficients is −0.7 pC/N. That is no further from zero than its error of 0.8 pC/N, so its sign isn't settled."]}, "run_times": {"this_property": ["r²SCAN DFPT Γ-point phonons, permittivity and Born charges with their ground state (64 atoms, 16 k-points, further k-points of its own for the field's response): 14 min on 4 vCPUs (Intel Xeon 6975P-C).", "r²SCAN single point with Berry-phase polarisation, 5 runs (64 atoms, 50 k-points): 16 s to 2.0 min each on 16 vCPUs, summing to 3.7 min.", "Together these used 2.0 vCPU-hours."]}}